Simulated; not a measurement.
{"formula": "LiSbF4", "space_group": "P2_13", "property": "second-order optical susceptibility", "method": {"name": "r²SCAN perturbation theory to third order, for the electrons at low frequency with the ions held", "program": "The DFT code, with our own scripts for the figures over directions", "known_error": "In our tests on 17 crystals with gaps over 1.5 eV in r²SCAN, a main entry was typically 15% from the one measured with infrared light and at worst 3 times it, in NaNO₂, and small entries were far rougher."}, "notes": ["The response has local fields but no excitons, and keeps r²SCAN's own gap, which is about 5.9 eV on its k-mesh, though a mesh can miss the band edges.", "d is half of χ⁽²⁾, in Voigt's notation with x, y and z along a, b and c. Symmetry, and Kleinman's at low frequency, gives the entries that aren't listed, and all change sign in the inverted crystal.", "A powder's d is Kurtz and Perry's root mean square over orientations, which ignores phase matching. The largest d is a size, without its sign.", "Miller's ratio is the powder's d over the cube of the mean linear susceptibility.", "A direction in square brackets is a lattice vector's.", "The values leave out spin–orbit coupling.", "The remaining notes are on the crystal's structure and ground state.", "The gap of a halide in r²SCAN is typically 25 to 35% too narrow, by our tests."], "caution": "The crystal's structure or ground state is in some doubt; see the notes after the results.", "values": {"powder_d_pm_per_V": 0.53, "largest_d_with_pump_and_harmonic_polarised_alike_pm_per_V": 0.73, "light_polarised_for_that_d": "along [111]", "d_pm_per_V": {"d14": 0.63}, "refractive_index": 1.597, "miller_ratio_pm_per_V": 0.144}, "structure": {"cell": {"a": 6.845}, "sites": [["Li", "4a", 0.0837, 0.0837, 0.0837], ["Sb", "4a", 0.3999, 0.3999, 0.3999], ["F", "4a", 0.928, 0.928, 0.928], ["F", "12b", 0.039, 0.6252, 0.1806]], "relaxed_in": "r²SCAN", "starting_structure": "a calculated one from the Materials Project"}, "ground_state": {"method": "r²SCAN", "program": "dft", "energy_above_hull_meV_per_atom": 0, "magnetic_order": "none"}, "notes_on_the_results": {"notes": ["The remaining notes are on the crystal's structure and ground state.", "In a separate calculation of its elastic constants at 0 K, a strain lowered the structure's energy, so it came out mechanically unstable. These values are for it undistorted.", "Learned potentials relaxed some other structures of this formula and put them higher, and DFT didn't calculate them, so one may still be lower."]}, "run_times": {"this_property": ["r²SCAN DFPT Raman tensors and χ⁽²⁾ with their ground state (24 atoms, 3×3×3 k-mesh, further k-points of its own for the field's response): 26 s on 16 vCPUs (AMD EPYC)."]}}